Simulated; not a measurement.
{"formula": "CrSb2", "space_group": "Pnnm", "property": "sound speeds, the Debye temperature, and rough estimates of the thermal conductivity", "method": {"name": "Christoffel's equation for sound, starting from the crystal as relaxed in BEEF-vdW", "program": "VASP 6.6.1", "run_in": "BEEF-vdW", "by_quantity": ["Debye temperature, longitudinal speed of sound, transverse speed of sound: BEEF-vdW, from the elastic constants"], "in_general": "The elastic constants, from strained cells in the ground state's own method, give the speeds and the Debye temperature. Cahill's model gives the conductivity of a glass, and Slack's formula a rough one for the crystal, with no scattering calculated and the anharmonicity guessed from Poisson's ratio. In our test on 51 measured crystals, with r²SCAN's elastic constants, Slack's was typically off by a factor of 2.6, either way. The ground state's own program gives the stresses. Our own scripts fit the elastic constants to them, and apply the published formulas."}, "values": {"longitudinal_sound_speed_of_a_polycrystal_in_km/s": 4.05, "shear_sound_speed_of_a_polycrystal_in_km/s": 2.44, "Debye_mean_of_the_sound_speeds_in_km/s": 2.67, "highest_sound_speed_in_any_direction_in_km/s": 4.45, "lowest_sound_speed_in_any_direction_in_km/s": 1.91, "acoustic_impedance_of_a_polycrystal_in_MRayl": 27.7, "Debye_temperature_from_the_elastic_constants_in_K": 276, "least_lattice_thermal_conductivity_at_300_K_by_Cahill's_model_in_W/(m_K)": 0.57, "lattice_thermal_conductivity_at_300_K_by_Slack's_formula_in_W/(m_K)": null}, "structure": {"cell": {"a": 6.113, "b": 7.001, "c": 3.353}, "sites": [["Cr", "2a", 0, 0, 0], ["Sb", "4g", 0.1797, 0.3637, 0]], "relaxed_in": "BEEF-vdW", "starting_structure": "a measured one from the Crystallography Open Database"}, "notes_on_the_results": {"notes": ["Sound, from the elastic constants by VASP's BEEF-vdW: in a polycrystal 4.05 km/s lengthwise and 2.44 in shear, from a bulk modulus of 57.8 GPa, a shear modulus of 40.6 GPa and a density of 6.84 g/cm³. Its acoustic impedance is 27.7 MRayl.", "The three waves' speeds in km/s are 4.05, 2.89 and 2.63 along a; 4.32, 2.89 and 1.91 along b; 3.83, 2.63 and 1.91 along c. Over all directions they range from 1.91 to 4.45.", "Debye temperature: 276 K, from a mean speed of 2.67 km/s, which is over the single crystal's directions and weights the slowest waves most.", "Cahill's model gives 0.57 W/(m K) at 300 K for the conductivity that its lattice would have as a glass, which is roughly the least that it could have.", "In BEEF-vdW it is a metal, whose electrons carry and scatter heat, so Slack's estimate is left out."]}, "run_times": {"this_calculation": ["The learned potential PET-OMat, finite-difference Hessian to precondition DFT's relaxation, 9 runs (12 atoms): 8 to 9 s each on 4 vCPUs (AMD EPYC), summing to 76 s.", "VASP, BEEF-vdW relaxation in a fixed cell for the elastic constants, 9 runs (12 atoms, 504 k-points, spin-polarised): from 57 min (3 steps) to 3.6 h (7 steps) on 16 vCPUs, summing to 19 h.", "Together these used 304 vCPU-hours."]}}